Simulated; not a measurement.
{"formula": "TmIrSn", "space_group": "P-62m", "property": "Mössbauer parameters", "of": {"nucleus": "119Sn"}, "method": {"name": "r²SCAN", "program": "our DFT code", "known_error": "In our tests its isomer shifts missed 27 measured ones by 0.12 mm/s on average, and its splittings were typically a quarter off, and too large for tin(II)."}, "notes": ["The parameters are for atoms at rest. Velocities are for the γ ray of 23.87 keV. The splitting has the sign of eQVzz, for the excited level's tabulated quadrupole moment Q of −132 mb (Stone, IAEA, INDC(NDS)-0833, 2021).", "The isomer shift is against CaSnO₃ or SnO₂, from the density at the nucleus by a straight line that is fitted to the measured shifts of 27 sites. How well it ranks similar crystals hasn't been tested. Any hyperfine field from the 4f moments of Tm is left out.", "Spin–orbit coupling is left out, which can move the gradients at and beside Ir and Sn. In our tests it moved some heavy elements' by next to nothing, and Bi's in Bi₂Se₃ by over half.", "Where the asymmetry is near 1, the signs and Vzz's axis say little.", "The remaining notes are on the crystal's structure and ground state.", "Tm is calculated as trivalent, with its 4f electrons held in the core, so their moment and levels are left out. Its PAW file is pslibrary's, regenerated with an added f projector that was set by agreement with VASP.", "The ground state's values with spin–orbit coupling are our DFT code's without it, plus the changes that VASP finds in r²SCAN, since our DFT code can't add it with our PAW files that hold 4f electrons in the core."], "caution": "The crystal's structure or ground state is in some doubt; see the notes after the results.", "values": {"sites": {"Sn": {"isomer_shift_mm_per_s": 1.59, "quadrupole_splitting_mm_per_s": -0.46, "Vzz_1e21_V_per_m2": 4.94, "asymmetry": 0.84, "Vzz_axis": "along c"}}}, "structure": {"cell": {"a": 7.446, "c": 3.827}, "sites": [["Tm", "3f", 0.4037, 0, 0], ["Ir", "1a", 0, 0, 0], ["Ir", "2d", "1/3", "2/3", 0.5], ["Sn", "3g", 0.737, 0, 0.5]], "relaxed_in": "r²SCAN", "starting_structure": "a calculated one from the Materials Project"}, "ground_state": {"method": "r²SCAN", "program": "our DFT code", "energy_above_hull_meV_per_atom": 0, "magnetic_order_without_4f_moments": "none"}, "notes_on_the_results": {"notes": ["At Sn, a coarser mesh of k-points changes the quadrupole splitting by 0.03 mm/s.", "By Löwdin's projections, Sn's valence shell holds 1.32 s and 2.88 p electrons, of which the p orbital along the axis of Vzz holds 0.94 electrons, and the two across it 0.97 each on average. These counts move charge from anions to cations, so they compare only between sites with like neighbours, and to about 0.03 electron. In our tests an imbalance of under 0.2 electron followed the gradient poorly. In a few test crystals an s electron was worth about +3.6 mm/s of shift, and a p electron −0.4.", "The remaining notes are on the crystal's structure and ground state.", "Learned potentials relaxed some other structures of this formula and put them higher, and DFT didn't calculate them, so one may still be lower."]}, "run_times": {"this_property": ["Our DFT code, r²SCAN single point with electric field gradients (9 atoms, 2,541 k-points): 22 s on 16 vCPUs (AMD EPYC).", "Our DFT code, r²SCAN single point with electric field gradients (9 atoms, 1,377 k-points): 44 s on 4 vCPUs (AMD EPYC).", "Our DFT code, r²SCAN single point (9 atoms, 637 k-points): 30 s on 4 vCPUs (AMD EPYC).", "Together these used 11 vCPU-minutes."]}}